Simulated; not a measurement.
{"formula": "AgS2O7", "space_group": "P-1", "property": "lattice thermal conductivity", "of": {"temperature_K": 300}, "method": {"name": "the phonons' Boltzmann equation with three-phonon, four-phonon and isotope scattering but none by spins, and wave-like tunnelling between branches, on forces from r²SCAN", "program": "The DFT code, and phono3py 4.13, with our own scripts for the force constants, the four-phonon rates and the isotopes' scattering", "known_error": "In our test of r²SCAN near 300 K on 44 crystals that are bonded in three dimensions, it lay typically 13% above single crystals' measured values and 50% above polycrystals', and one in ten was off by a factor of 2. None of those was a metal or a magnet, or held hydrogen. Our first tests had four-phonon rates from the quartic constants alone. With this record's method, on r²SCAN's or r²SCAN+rVV10's forces from the DFT code, 68 crystals' conductivities near 300 K lay a median of 12% above their measured values, and missed them by a factor of 1.3 on average. Most of those have no molecular ion."}, "notes": ["The crystal is taken as perfectly ordered, and any mixing of its elements on one kind of site, as in a solid solution, would usually lower the conductivity, and greatly if their masses differ widely.", "The conductivity is a mean over directions, for the perfect lattice as it is at 0 K, whether or not that survives to this temperature.", "The force constants were fitted to the forces in 142 randomly displaced supercells, with Born charges found by perturbation theory with PBEsol+U, on the crystal as relaxed in that, with a U of 5 eV on Ag.", "The forces are those of the ferrimagnetic state that was calculated, at 0 K. Heat that the spins carry is left out, and so is their scattering of phonons. That scattering would lower the lattice's part, above all where the spins are disordered. In our test at 300 K, MnF₂, MnO and MnTe, and NiO and Fe₂O₃ with a U, came out at 0.7 to 1.4 times their measured conductivities, but Cr₂O₃ at 3.4 times.", "The strongest bonds set the cubic forces' share, which says little of a loosely held atom.", "The carriers' medians are weighted by the heat that each mode carries, and that of the free path needn't be the product of the other two. These medians follow whichever modes still carry the heat, so more scattering can raise them.", "The carriers' speed along a direction is only its part that way, and the figures that name no direction are of the mean.", "Branches are counted from the lowest at each wavevector.", "The phonons' mesh has 315 wavevectors, and a listed mode's share of the heat is that of all its equivalent wavevectors together. The modes nearest Γ also stand for the longer waves that the mesh misses, so their shares, and those of the lowest frequencies, depend on the mesh.", "Tunnelling between branches is in the conductivity, and is left out of the shares of the heat and of the medians.", "An element's sites are numbered in the order in which the structure lists them.", "The heat capacity and the diffusivity too are the vibrations' alone.", "Wavevectors q are in the reciprocal axes of the conventional cell.", "The remaining notes are on the crystal's structure and ground state.", "r²SCAN can choose the wrong magnetic order, or give one to a crystal that really has none."], "caution": "The crystal's structure or ground state is in some doubt; see the notes after the results.", "values": {"conductivity_W_per_m_K": 1.3, "conductivity_by_axis_W_per_m_K": {"a": 1.3, "b": 1.4, "c": 1.5}, "principal_conductivities_W_per_m_K": [0.8, 1.1, 2.0], "isotopically_pure_conductivity_W_per_m_K": 1.3, "conductivity_in_100_nm_grains_W_per_m_K": 1.2, "conductivity_by_axis_within_one_100_nm_grain_W_per_m_K": {"a": 1.2, "b": 1.3, "c": 1.3}, "frequency_below_which_heat_is_carried_in_100_nm_grains_cm-1": {"50%": 47, "90%": 288}, "percent_of_heat_by_the_lowest_three_branches_in_100_nm_grains": 60, "lattice_thermal_diffusivity_mm2_per_s": 0.74, "isochoric_heat_capacity_MJ_per_m3_K": 1.78, "heat_carriers": {"median_free_path_nm": 7.3, "median_speed_km_per_s": 2.0, "median_lifetime_ps": 3.3, "percent_of_heat_capacity_that_carries_half_the_heat": 1.7}, "heat_carriers_along_the_best_direction": {"median_speed_km_per_s": 1.9, "median_lifetime_ps": 3.1, "percent_of_heat_capacity_that_carries_half_the_heat": 1.1}, "heat_carriers_along_the_worst_direction": {"median_speed_km_per_s": 1.1, "median_lifetime_ps": 3.2, "percent_of_heat_capacity_that_carries_half_the_heat": 1.2}, "frequency_below_which_heat_is_carried_cm-1": {"50%": 44, "90%": 279}, "percent_of_heat_by_frequency_cm-1": {"0 to 100": 80, "100 to 200": 6, "200 to 300": 6, "300 to 400": 2, "400 to 500": 0, "500 to 600": 4, "over 600": 1}, "percent_of_heat_by_branch": {"1": 18, "2": 26, "3": 21, "4": 6, "5": 4, "6": 2, "7 to 60": 24}, "modes_that_carry_the_most_heat": [{"branch": 3, "at": "q = (0, 1/7, 0)", "equivalent_wavevectors": 2, "frequency_cm-1": 24, "speed_km_per_s": 4.0, "lifetime_ps": 12, "percent_of_heat": 2.8}, {"branch": 2, "at": "q = (1/9, 0, 0)", "equivalent_wavevectors": 2, "frequency_cm-1": 17, "speed_km_per_s": 3.6, "lifetime_ps": 13, "percent_of_heat": 2.5}, {"branch": 3, "at": "q = (0, 0, 1/5)", "equivalent_wavevectors": 2, "frequency_cm-1": 31, "speed_km_per_s": 4.1, "lifetime_ps": 8.7, "percent_of_heat": 2.4}, {"branch": 3, "at": "q = (1/9, 0, 0)", "equivalent_wavevectors": 2, "frequency_cm-1": 28, "speed_km_per_s": 3.9, "lifetime_ps": 9.8, "percent_of_heat": 2.2}, {"branch": 3, "at": "q = (1/9, −1/7, 0)", "equivalent_wavevectors": 2, "frequency_cm-1": 38, "speed_km_per_s": 4.0, "lifetime_ps": 7.5, "percent_of_heat": 1.8}, {"branch": 2, "at": "q = (0, 1/7, 0)", "equivalent_wavevectors": 2, "frequency_cm-1": 17, "speed_km_per_s": 2.4, "lifetime_ps": 20, "percent_of_heat": 1.7}, {"branch": 2, "at": "q = (0, 0, 1/5)", "equivalent_wavevectors": 2, "frequency_cm-1": 22, "speed_km_per_s": 3.0, "lifetime_ps": 11, "percent_of_heat": 1.7}, {"branch": 3, "at": "q = (0, 1/7, 1/5)", "equivalent_wavevectors": 2, "frequency_cm-1": 46, "speed_km_per_s": 4.1, "lifetime_ps": 5.9, "percent_of_heat": 1.3}], "heat_capacity_weighted_anharmonic_linewidth_percent_of_frequency": 3.6, "cubic_forces_at_classical_thermal_displacements_percent_of_harmonic": 14, "four_phonon_percent_of_heat_carrying_phonons_scattering": 13, "tunnelling_percent_of_conductivity": 20}, "structure": {"cell": {"a": 5.218, "b": 6.884, "c": 8.715, "alpha": 90.74, "beta": 94.06, "gamma": 102.46}, "sites": [["Ag", "1a", 0, 0, 0], ["Ag", "1h", 0.5, 0.5, 0.5], ["S", "2i", 0.0433, 0.6344, 0.2548], ["S", "2i", 0.3224, 0.7462, 0.7933], ["O", "2i", 0.086, 0.2981, 0.6223], ["O", "2i", 0.1303, 0.8726, 0.8017], ["O", "2i", 0.1375, 0.779, 0.1398], ["O", "2i", 0.1796, 0.5267, 0.8507], ["O", "2i", 0.2483, 0.5256, 0.2978], ["O", "2i", 0.3626, 0.7233, 0.6301], ["O", "2i", 0.451, 0.2048, 0.1009]], "relaxed_in": "r²SCAN", "starting_structure": "a guess, made by putting other elements into another crystal's structure, and relaxing or resizing it with learned potentials"}, "ground_state": {"method": "r²SCAN", "program": "dft", "energy_above_hull_meV_per_atom": 0, "magnetic_order": "ferrimagnetic", "kind_of_order_is_decided_in_this_method": false}, "notes_on_the_results": {"notes": ["The isotopes' scattering is by Tamura's formula, with each atom's density of modes from our own sum over 16,666 wavevectors, in place of phono3py's widths.", "The four-phonon rates are our own sum of the golden rule. Beside the quartic constants, their amplitude has the cubic ones in second order, which cancel much of the quartic term where stiff bonds swing.", "Resonances, which the three-phonon rates already count, are subtracted from the four-phonon ones, and a rate that then falls below zero is set to zero.", "The direction of the lowest principal value lies 38° from the normal to a and c.", "The conductivity would be 14% higher without four-phonon scattering, and 1% lower in the relaxation-time approximation.", "Our own correction for the longest sound waves, which phono3py's mesh samples poorly, gives 10% of the conductivity.", "The grains' walls are taken to scatter every phonon. The conductivity in grains includes 0.27 W/(m K) of tunnelling, which was calculated again with the walls' scattering added to the modes' widths. The values by axis within one grain include tunnelling.", "Tunnelling isn't calculated again for the mean values without four-phonon scattering and with one isotope of each element, but is held at 0.27 W/(m K).", "By the fitted force constants, the lowest optical mode at Γ is 55 cm⁻¹, with 67% of its kinetic energy on O (19% on O7 and 14% on O3) and 33% on S (23% on S2 and 10% on S1); and the lowest mode of the waves that double the cell, at q = (0, 1/2, 1/2), is 26 cm⁻¹, with 53% of its kinetic energy on Ag (31% on Ag2 and 21% on Ag1), 34% on O and 14% on S. Under 40 cm⁻¹ the fit can be off by tens of cm⁻¹, and can hide a weak instability. A mode can be low because its atoms are heavy, so these shares needn't show which atom is held most loosely.", "A separate calculation of its harmonic spectrum, by frozen waves, found no imaginary mode at its own wavevectors.", "The remaining notes are on the crystal's structure and ground state.", "Its opposed Ag moments are equal, as in an antiferromagnet, and it counts as ferrimagnetic only because no symmetry relates their sites.", "Without a U, the gap in r²SCAN of a compound with moments on an open d shell can be several times too narrow."]}, "run_times": {"this_property": ["Drawing of randomly displaced supercells: 4 s on 4 vCPUs (AMD EPYC).", "r²SCAN single point, 146 runs (spin-polarised): from 14 s (60 atoms, 6 k-points) to 62 s (100 atoms, 12 k-points) on 16 vCPUs (AMD EPYC), summing to 72 min.", "PBEsol+U single point, 4 runs (20 atoms, spin-polarised): from 8 s (18 k-points, light settings) to 20 s (32 k-points) on 4 vCPUs (AMD EPYC), summing to 57 s.", "PBEsol+U single point, 2 runs (20 atoms, spin-polarised): 18 s (140 k-points) and 19 s (144 k-points) on 16 vCPUs (AMD EPYC).", "PBEsol+U search for the lowest filling of the orbitals, 2 runs (20 atoms, 12 k-points, spin-polarised, light settings): 9 to 11 s each on 4 vCPUs (AMD EPYC).", "PBEsol+U relaxation (20 atoms, 72 k-points, spin-polarised, 10 steps): 41 s on 16 vCPUs (AMD EPYC).", "PBEsol+U single point with band energies, 3 runs (20 atoms, 140 k-points, spin-polarised): from 21 s (bands at 15 k-points) to 38 s (bands at 218 k-points) on 16 vCPUs (AMD EPYC), summing to 82 s.", "PBEsol+U DFPT permittivity and Born charges with their ground state (20 atoms, 140 k-points, further k-points of its own for the field's response, spin-polarised): 6.8 min on 16 vCPUs (AMD EPYC).", "phono3py and our own script, phonon Boltzmann transport with three-phonon scattering and randomly sampled four-phonon processes, after a fit of force constants to given forces (20 atoms, 315 three-phonon q-points): 22 min on 16 vCPUs (AMD EPYC).", "Together these used 28 vCPU-hours."]}}